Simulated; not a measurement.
{"formula": "Ca5PtAg2", "space_group": "Pbam", "property": "Bader charges", "method": {"name": "r²SCAN, with Bader's analysis of the density", "program": "our DFT code", "known_error": "In our tests on over 100 crystals, our DFT code's and VASP's mean charges of an element differed by 0.01 e in the median, and by about 0.3 e at most, in perchlorates, where our DFT code's match a calculation with all the electrons."}, "notes": ["Sites are numbered by element in the order of the structure's list, and are given only where an element's atoms differ by 0.05 e or more.", "A Bader charge is not an oxidation state: in a salt it's usually smaller, and in an alloy it also counts how the atoms share the space.", "Our own script averages the atoms' charges, and gives any maximum of the density on a bond between two like atoms of a non-metal or metalloid to those atoms.", "Electrons between the atoms, as in an electride, count as an atom's unless the density has a maximum there.", "The values leave out spin–orbit coupling."], "values": {"mean_charges_e": {"Ca": 1.29, "Pt": -2.57, "Ag": -1.93}, "charges_of_unlike_sites_e": {"Ca1": 1.25, "Ca2": 1.31, "Ca3": 1.28}, "mean_basin_volumes_Å3": {"Ca": 16.9, "Pt": 49.6, "Ag": 47.8}}, "structure": {"cell": {"a": 7.977, "b": 12.698, "c": 4.532}, "sites": [["Ca", "2a", 0, 0, 0], ["Ca", "4g", 0.1555, 0.3004, 0], ["Ca", "4h", 0.1758, 0.5832, 0.5], ["Pt", "2c", 0, 0.5, 0], ["Ag", "4h", 0.0543, 0.8313, 0.5]], "relaxed_in": "r²SCAN", "starting_structure": "a calculated one from the Alexandria database"}, "ground_state": {"method": "r²SCAN", "program": "our DFT code", "energy_above_hull_meV_per_atom": 37, "magnetic_order": "none"}, "run_times": {"this_property": ["Our DFT code, r²SCAN single point with Bader charges (16 atoms, 192 k-points): 18 s on 16 vCPUs (AMD EPYC)."]}}